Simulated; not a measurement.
{"formula": "Cr3GaN", "space_group": "P-4m2", "property": "electric field gradients and quadrupole couplings", "method": {"name": "r²SCAN", "program": "dft", "known_error": "In our tests on 74 crystals, none a known magnet or with a U, 83 quadrupole couplings lay typically 10% from the measured ones, but small ones can be far off, and in four salts with nearly degenerate d orbitals Fe's Mössbauer splittings were mostly 1.6 to 3 times too large."}, "notes": ["The gradients are for atoms at rest. Vzz is the tensor's principal value of largest size. A coupling is the size of eQVzz/h, for the isotope's tabulated quadrupole moment Q (Stone, IAEA, INDC(NDS)-0833, 2021). A site's number counts its element's sites in the structure's order.", "The gradients are those of the magnetic state, whose order, uneven filling of the orbitals or slight distortion can give a site a gradient or an asymmetry that the structure's symmetry forbids. Where it makes a site's atoms differ, the largest is given. An NQR line leaves out the hyperfine field of that order, which would split it.", "The remaining notes are on the crystal's structure and ground state.", "A non-collinear magnetic order, of which none was calculated, may be lower.", "r²SCAN can give a metal moments that are too large, or that the real one lacks, and can choose the wrong order.", "r²SCAN puts the magnetic metals Cr, Fe and Co too low in energy beside many of their compounds, so this crystal's energy above the hull may be too high."], "caution": "Some of these results are doubtful; see the notes after them.", "values": {"sites": {"Cr1": {"Vzz_1e21_V_per_m2": -7.33, "asymmetry": 0.0, "isotope": "53Cr", "quadrupole_coupling_size_MHz": 26.6, "highest_NQR_line_MHz": 13.3}, "Cr2": {"Vzz_1e21_V_per_m2": -6.7, "asymmetry": 0.44, "isotope": "53Cr", "quadrupole_coupling_size_MHz": 24.3, "highest_NQR_line_MHz": 12.5}, "Ga": {"Vzz_1e21_V_per_m2": 0.7, "asymmetry": 0.0, "Vzz_axis": "along c", "isotope": "69Ga", "quadrupole_coupling_size_MHz": 2.9, "highest_NQR_line_MHz": 1.45}, "N": {"Vzz_1e21_V_per_m2": -0.61, "asymmetry": 0.0, "isotope": "14N", "quadrupole_coupling_size_MHz": 0.303, "highest_NQR_line_MHz": 0.227}}}, "structure": {"cell": {"a": 3.977, "c": 3.963}, "sites": [["Cr", "1a", 0, 0, 0], ["Cr", "2g", 0, 0.5, 0.445], ["Ga", "1b", 0.5, 0.5, 0], ["N", "1d", 0, 0, 0.5]], "relaxed_in": "r²SCAN", "starting_structure": "a calculated one from the Materials Project"}, "ground_state": {"method": "r²SCAN", "program": "dft", "energy_above_hull_meV_per_atom": 41, "magnetic_order": "antiferromagnetic"}, "notes_on_the_results": {"notes": ["By Löwdin's projections, Ga's p orbital along the axis of Vzz holds 0.88 electrons, and the two across it 0.89 each on average. These counts move charge from anions to cations, so they compare only between sites with like neighbours, and to about 0.03 electron. So small an imbalance says little about the gradient.", "At Cr1, Cr2 and N, a coarser mesh of k-points may change the gradient by up to a quarter, or by 0.04 × 10²¹ V/m² where it is small.", "The remaining notes are on the crystal's structure and ground state.", "The crystal's relaxation began in space group Pm-3m with 5 atoms in the primitive cell, and didn't keep that symmetry."]}, "run_times": {"this_property": ["r²SCAN single point with electric field gradients, 2 runs (10 atoms, spin-polarised): 18 s (1,440 k-points) and 59 s (3,150 k-points) on 16 vCPUs.", "r²SCAN single point (10 atoms, 810 k-points, spin-polarised): 15 s on 16 vCPUs (AMD EPYC).", "Together these used 25 vCPU-minutes."]}}